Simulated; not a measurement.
{"material": "amorphous Al₅₆Si₃₁Mg₁₃ oxide", "family": "silicate, aluminate and oxynitride glasses", "design": {"Al": 56, "Mg": 13, "Sr": 0, "La": 0, "Y": 0, "Sc": 0, "Ta": 0, "Ti": 0, "nitrogen": 0}, "nominal_atomic_percent": {"Al": 21.62, "Si": 11.97, "Mg": 5.02, "O": 61.39}, "method": "A learned potential (a NEP fitted to r²SCAN) cooled 16 melts of about 399 atoms from 3562 K at 7 K/ps in LAMMPS. Anions were kept from pairing in the melts, and any percentage of N in the name is of the anions. The densities and neighbours are the potential's, at 300 K, over the 16 that stayed amorphous. The mean coordination counts the anions around a cation, which lie within 2.4 Å of Al, 2.7 Å of Mg and 2.1 Å of Si. The neighbours are counted in the same way. The rest are means over small cells, which the potential quenched faster. r²SCAN in the DFT code relaxed the atoms without spin, in a cell whose volume the potential had set, and HSE06 was run on the result. A gap lies between a cell's highest filled and lowest empty levels at Γ, so tail and defect states count. The formation energy is from the elements' crystals and O₂ and N₂ molecules, with no correction. The quench is many orders of magnitude faster than any real melt's, and the glass has no hydrogen or pores, so a deposited film may be denser or lighter. This composition may crystallise or unmix when it is really melted.", "check_against_measurements": {"summary": "This method's density was compared with 56 measurements on bulk silicate, aluminate and oxynitride glasses, of which 23 were new after the potential's last refit. It was 4% low on average and 11% low at worst, in the only glass with Ta, and a change between two glasses was off by 3.7% (root mean square). Only one glass had Ti, and every one with nitrogen also had Mg, Sr, Sc, Y or La. The number density is the same quantity over the known mean mass, so it has the same errors. No deposited film was compared, and nor was any gap, formation energy or coordination number.", "properties": {"density": {"bar": "met", "least_change_taken_as_resolved": "8%"}, "number density": {"bar": "met", "least_change_taken_as_resolved": "8%"}}}, "density_g_per_cm3": {"mean": 2.656, "standard_error": 0.011}, "atoms_per_nm3": {"mean": 79.048, "standard_error": 0.321}, "mean_coordination": {"mean": 4.287, "standard_error": 0.009}, "formation_energy_ev_per_atom": {"mean": -3.02, "standard_error": 0.007}, "r2scan_gap_ev": {"mean": 4.049, "standard_error": 0.057}, "hse06_gap_ev": {"mean": 5.135, "standard_error": 0.061}, "each_glass_density_g_per_cm3": [2.661, 2.741, 2.631, 2.708, 2.663, 2.72, 2.612, 2.724, 2.653, 2.622, 2.646, 2.627, 2.63, 2.62, 2.625, 2.617], "neighbours": {"Al": {"O": {"number": 4.287, "distance_angstrom": 1.806}}, "Mg": {"O": {"number": 4.944, "distance_angstrom": 2.111}}, "Si": {"O": {"number": 4.012, "distance_angstrom": 1.634}}}, "small_cells": {"asked": 6, "relaxed": 6, "with_hse06": 6, "whose_relaxation_ended_early": 0, "with_crystalline_order": 0}, "run_times": ["a learned potential's quench at 7 K/ps in LAMMPS, 4 melts to a run, 4 runs (396 to 399 atoms): 2,745 to 4,376 s each on 4 vCPUs (AMD EPYC, Intel Xeon).", "a learned potential's quench of 6 small cells in LAMMPS (83 atoms): 190 s on 4 vCPUs (AMD EPYC).", "r²SCAN relaxation, 6 runs (83 atoms): 16 to 36 s each on 16 vCPUs (AMD EPYC).", "r²SCAN single point, 6 runs (83 atoms): 5 to 14 s each on 16 vCPUs (AMD EPYC, Intel Xeon).", "HSE06 single point, 6 runs (83 atoms): 13 to 27 s each on 16 vCPUs (AMD EPYC, Intel Xeon)."]}